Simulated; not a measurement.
{"subject": "Diffusion of Th along the Σ5 (210)[001] symmetric tilt boundary of Ir (fcc)", "series": ["Solutes and the host's own atoms diffusing along the Σ5 (210)[001] symmetric tilt boundary of Ir (fcc), in which the moving element changes", "Diffusion of Th along grain boundaries of Ir (fcc), in which the boundary changes", "Diffusion of Th along the Σ5 (210)[001] symmetric tilt boundary of metals, in which the host changes"], "method": "Plane-wave PAW r²SCAN, at a cutoff of 570 eV, with no spin–orbit coupling, zero-point energy, tunnelling or entropy. The periodic cell has 150 sites and one defect, 8.6 Å from its images. Its size is fixed, as are the atoms at its second boundary, 13.3 Å away. The perfect crystal's cell has 108 sites, and meshes that are about as dense. A learned potential proposed the defect's forms and the hops between them, some of several atoms at once, within about 4.5 Å of the boundary. An optimiser of ours then relaxed on r²SCAN's forces the forms that might be lowest, and the forms and saddles of the lowest routes, aiming at 0.03 eV/Å, on 5 k-points and with a Gaussian smearing of 0.25 eV. Those runs had no spin. It passed by those of the host's hops that the potential, corrected by the case's DFT results, put about 0.3 eV or more under their route's top. Hops in which atoms pass from site to site in a ring round the cell were left out. Each relaxed hop was traced from end to end, in steps that move no atom by more than about 1 Å, so a short one may have no points but its ends and its top. No frequencies were calculated. Each energy is a single point on 25 k-points, with a search for lower electronic states, extrapolated from a smearing of 0.15 eV. There the program solves a few k-points and interpolates to the rest, and the search's trials take a coarser mesh. The other methods are such single points on r²SCAN's deciding structures, on 25 k-points, scaled to their own volume of Ir: PBEsol (330 eV, lengths × 0.9959) and RPBE (330 eV, lengths × 1.011). Lengths, charges and moments are r²SCAN's. A route is a chain of hops that carries Th on without end, at least partly along the named direction, and its migration barrier is its highest point over that defect's lowest form. A guest and its vacancy or extra atom travel together, within about half the cell's width, so routes on which they part are left out. Each activation energy counts from the lowest state in its own cell, so where the boundary binds the mover it can have a higher one than the crystal and still carry more. An activation energy adds the cost of forming that defect from the lowest state of Th in the same cell, with the host's atoms taken from or given to the perfect crystal.", "known_errors": "In random cases without a gap, a second search, twice as hard and on another potential, changed the easiest direction's value by 0.03 eV on average (2% of the mean value), and by over 0.1 eV in 4 of 32, and the other direction's by 0.02 eV on average (1% of the mean value), and by over 0.1 eV in 3 of 32. In tests, mostly of metals' grain boundaries, a new search in a cell of about twice the area changed the easiest direction's value by 0.15 eV on average (8% of the mean value), and by over 0.1 eV in 7 of 12, and the other direction's by 0.13 eV on average (6% of the mean value), and by over 0.1 eV in 3 of 11. One ordered boundary or interface at 0 K isn't a real one, which is more disordered and has many routes.", "lab_check": "This sort missed its lab check, of activation energies in metals. Differences between guests in one metal were off by 0.41 eV, or 148% of their measured size. Differences between metals' self-diffusion were off by 0.50 eV, or 54% of their measured size. Most guests' measurements are of the triple product, which includes segregation, and were compared with the route's top over the guest in the perfect crystal. The median of three of our higher-energy boundaries stood for a polycrystal. Each was taken in its easiest direction, though a real polycrystal needs the harder ones too.", "clean_boundary": {"method": "r²SCAN", "crystal": "fcc", "sigma": 5, "disorientation_deg": 36.87, "energy_J_m2": 1.634, "excess_volume_A": 0.4, "work_of_separation_J_m2": 5.07, "roomiest_hole_radius_A": 2.25, "roomiest_hole_radius_in_the_bulk_A": 1.92, "repeat_in_coincidence_cells": 1, "found_by": "A search of 5,099 trials on interatomic potentials, ranked by the learned PET-MAD, varied the grains' slide, the boundary's number of atoms and its repeat, at the crystal's composition. r²SCAN relaxed the lowest candidates, and this is the lowest of those that ended soundly, or the simplest that ties with it."}, "doubts": ["Some of these results are doubtful; see the notes after them."], "in_the_perfect_crystal": [{"defect": "Th on a site", "searched": {"PET-MAD": {"starts": 5, "forms": 1}, "r²SCAN": {"forms": 1}}, "forms": [{"form": "A", "Th": {"neighbours_A": {"Ir": [2.81, 2.81, 2.81, 2.81, 2.81, 2.81, 2.81, 2.81, 2.81, 2.81, 2.81, 2.81]}, "next_atom_beyond_those_A": 3.84, "Voronoi_volume_A3": 15.7, "from_the_nearest_Ir_site_A": 0.0, "Bader_charge_e": 1.69}, "over_the_lowest_form_eV": {"r²SCAN": 0.0}}], "lowest_form_over_the_lowest_state_of_Th_here_eV": {"r²SCAN": 0.0, "PBEsol": 0.0, "RPBE": 0.0}}, {"defect": "Th in place of Ir, with one Ir vacancy", "searched": {"PET-MAD": {"starts": 20, "forms": 4, "paths": 8}, "r²SCAN": {"forms": 2, "paths": 2}}, "forms": [{"form": "A", "Th": {"neighbours_A": {"Ir": [2.68, 2.68, 2.69, 2.69, 2.84, 2.85, 3.01, 3.01, 3.01, 3.01, 3.19, 3.48, 3.48]}, "next_atom_beyond_those_A": 3.87, "Voronoi_volume_A3": 18.1, "from_the_nearest_Ir_site_A": 0.49, "Bader_charge_e": 1.76}, "emptiest_Ir_site_before_it_was_emptied": {"neighbours_A": {"Ir": [2.72, 2.72, 2.72, 2.72, 2.72, 2.72, 2.72, 2.72, 2.72, 2.72, 2.72, 2.72]}, "next_atom_beyond_those_A": 3.84, "Voronoi_volume_A3": 14.2}, "nearest_atom_to_that_site_now_A": 2.23, "Th_to_that_A": 2.23, "over_the_lowest_form_eV": {"r²SCAN": 0.0}}, {"form": "B", "Th": {"neighbours_A": {"Ir": [2.81, 2.81, 2.81, 2.81, 2.81, 2.82, 2.82, 2.82, 2.82, 2.82, 2.83, 2.83]}, "next_atom_beyond_those_A": 3.82, "Voronoi_volume_A3": 15.8, "from_the_nearest_Ir_site_A": 0.03, "Bader_charge_e": 1.68}, "emptiest_Ir_site_before_it_was_emptied": {"neighbours_A": {"Ir": [2.72, 2.72, 2.72, 2.72, 2.72, 2.72, 2.72, 2.72, 2.72, 2.72, 2.72, 2.72]}, "next_atom_beyond_those_A": 3.84, "Voronoi_volume_A3": 14.2}, "nearest_atom_to_that_site_now_A": 2.6, "Th_to_that_A": 4.68, "over_the_lowest_form_eV": {"r²SCAN": 1.18}}], "lowest_form_over_the_lowest_state_of_Th_here_eV": {"r²SCAN": 0.45, "PBEsol": 0.73, "RPBE": 0.51}, "main_hops": [{"hop": 1, "between_forms": ["A", "A"], "atoms_that_move_A": [["Th", 1.74]], "Th_at_the_top": {"neighbours_A": {"Ir": [2.58, 2.58, 2.58, 2.58]}, "next_atom_beyond_those_A": 3.07, "Voronoi_volume_A3": 19.2, "Bader_charge_e": 1.76}, "top_over_its_two_ends_eV": {"r²SCAN": [0.26, 0.26]}, "top_over_the_lowest_form_eV": {"r²SCAN": 0.26}}, {"hop": 2, "between_forms": ["A", "B"], "atoms_that_move_A": [["Ir", 2.57]], "Ir_at_the_top": {"neighbours_A": {"Ir": [2.47, 2.48, 2.52, 2.53, 2.87, 2.9, 2.99, 3.06], "Th": [3.1]}, "next_atom_beyond_those_A": 3.52, "Voronoi_volume_A3": 17.7, "Bader_charge_e": -0.05}, "top_over_its_two_ends_eV": {"r²SCAN": [2.54, 1.36]}, "top_over_the_lowest_form_eV": {"r²SCAN": 2.54}}], "lowest_route_in_any_direction": {"hops_in_a_repeat": 7, "repeat_A": 2.72, "highest_hop": 2, "migration_barrier_eV": {"r²SCAN": 2.54, "PBEsol": 2.65, "RPBE": 2.35}}}, {"defect": "Th as an interstitial, or on a site beside an interstitial Ir atom", "not_calculated": "The learned potential put this defect's forms, and any routes that it found, over 1 eV above another's."}], "at_the_boundary": [{"defect": "Th on a site", "searched": {"PET-MAD": {"starts": 26, "forms": 10}, "r²SCAN": {"forms": 1}}, "forms": [{"form": "A", "Th": {"height_A": 0.03, "neighbours_A": {"Ir": [2.93, 2.93, 2.93, 2.93, 2.93, 2.94, 2.94, 2.94, 2.94, 2.95, 2.98, 2.98]}, "next_atom_beyond_those_A": 3.8, "Voronoi_volume_A3": 18.7, "from_the_nearest_Ir_site_A": 0.03, "Bader_charge_e": 1.86}, "over_the_lowest_form_eV": {"r²SCAN": 0.0}}]}, {"defect": "Th in place of Ir, with one Ir vacancy", "searched": {"PET-MAD": {"starts": 224, "forms": 198, "paths": 681}, "r²SCAN": {"forms": 11, "paths": 7, "further_tops_looked_at": 9}}, "forms": [{"form": "A", "Th": {"height_A": 0.03, "neighbours_A": {"Ir": [2.85, 2.88, 2.88]}, "next_atom_beyond_those_A": 3.2, "Voronoi_volume_A3": 22.0, "from_the_nearest_Ir_site_A": 1.2, "Bader_charge_e": 2.02}, "emptiest_Ir_site_before_it_was_emptied": {"height_A": 1.23, "neighbours_A": {"Ir": [2.41, 2.62, 2.62, 2.63, 2.64, 2.69, 2.69, 2.81, 2.87, 2.87]}, "next_atom_beyond_those_A": 3.68, "Voronoi_volume_A3": 15.0}, "nearest_atom_to_that_site_now_A": 1.21, "Th_to_that_A": 1.21, "over_the_lowest_form_eV": {"r²SCAN": 0.0}}, {"form": "B", "Th": {"height_A": 0.03, "neighbours_A": {"Ir": [2.83, 2.95, 2.95, 2.96, 2.97, 3.16, 3.17, 3.22, 3.23, 3.28, 3.43]}, "next_atom_beyond_those_A": 3.88, "Voronoi_volume_A3": 22.8, "from_the_nearest_Ir_site_A": 1.38, "Bader_charge_e": 2.01}, "emptiest_Ir_site_before_it_was_emptied": {"height_A": 1.23, "neighbours_A": {"Ir": [2.41, 2.62, 2.62, 2.63, 2.64, 2.69, 2.69, 2.81, 2.87, 2.87]}, "next_atom_beyond_those_A": 3.68, "Voronoi_volume_A3": 15.0}, "nearest_atom_to_that_site_now_A": 1.74, "Th_to_that_A": 1.74, "host_atoms_well_off_their_sites": 1, "over_the_lowest_form_eV": {"r²SCAN": 2.19}}, {"form": "C", "Th": {"height_A": 1.08, "neighbours_A": {"Ir": [2.71, 2.82, 2.85, 2.94, 2.99, 3.02, 3.17, 3.18, 3.2, 3.3, 3.34]}, "next_atom_beyond_those_A": 3.51, "Voronoi_volume_A3": 21.5, "from_the_nearest_Ir_site_A": 0.89, "Bader_charge_e": 1.95}, "emptiest_Ir_site_before_it_was_emptied": {"height_A": 0.02, "neighbours_A": {"Ir": [2.8, 2.8, 2.8, 2.8, 2.81, 2.83, 2.85, 2.85, 2.87, 2.87, 2.92, 2.94]}, "next_atom_beyond_those_A": 3.84, "Voronoi_volume_A3": 16.9}, "nearest_atom_to_that_site_now_A": 2.05, "Th_to_that_A": 2.05, "over_the_lowest_form_eV": {"r²SCAN": 2.27}}, {"form": "D", "Th": {"height_A": 0.14, "neighbours_A": {"Ir": [2.76, 2.81, 2.85, 2.91, 2.95, 2.99, 3.01, 3.07, 3.09, 3.11, 3.15]}, "next_atom_beyond_those_A": 3.55, "Voronoi_volume_A3": 20.0, "from_the_nearest_Ir_site_A": 0.37, "Bader_charge_e": 1.87}, "emptiest_Ir_site_before_it_was_emptied": {"height_A": 1.23, "neighbours_A": {"Ir": [2.41, 2.62, 2.62, 2.63, 2.64, 2.69, 2.69, 2.81, 2.87, 2.87]}, "next_atom_beyond_those_A": 3.68, "Voronoi_volume_A3": 15.0}, "nearest_atom_to_that_site_now_A": 2.34, "Th_to_that_A": 2.5, "over_the_lowest_form_eV": {"r²SCAN": 2.67}}, {"form": "E", "Th": {"height_A": 0.85, "neighbours_A": {"Ir": [2.73, 2.8, 2.81, 2.93, 3.01, 3.03, 3.06, 3.23, 3.35, 3.37, 3.39, 3.47]}, "next_atom_beyond_those_A": 3.82, "Voronoi_volume_A3": 21.2, "from_the_nearest_Ir_site_A": 1.46, "Bader_charge_e": 1.91}, "emptiest_Ir_site_before_it_was_emptied": {"height_A": 1.23, "neighbours_A": {"Ir": [2.41, 2.62, 2.62, 2.63, 2.64, 2.69, 2.69, 2.81, 2.87, 2.87]}, "next_atom_beyond_those_A": 3.68, "Voronoi_volume_A3": 15.0}, "nearest_atom_to_that_site_now_A": 1.79, "Th_to_that_A": 2.59, "host_atoms_well_off_their_sites": 1, "over_the_lowest_form_eV": {"r²SCAN": 3.1}}, {"form": "F", "Th": {"height_A": 0.05, "neighbours_A": {"Ir": [2.92, 2.92, 2.93, 2.94, 2.94, 2.94, 2.94, 2.96, 2.96, 2.96, 2.97, 3.0]}, "next_atom_beyond_those_A": 3.8, "Voronoi_volume_A3": 18.8, "from_the_nearest_Ir_site_A": 0.06, "Bader_charge_e": 1.86}, "emptiest_Ir_site_before_it_was_emptied": {"height_A": 2.81, "neighbours_A": {"Ir": [2.62, 2.62, 2.71, 2.71, 2.71, 2.72, 2.73, 2.74, 2.74, 2.74, 2.74, 2.94]}, "next_atom_beyond_those_A": 3.82, "Voronoi_volume_A3": 14.3}, "nearest_atom_to_that_site_now_A": 2.3, "Th_to_that_A": 4.81, "over_the_lowest_form_eV": {"r²SCAN": 3.12}}, {"form": "G", "Th": {"height_A": 0.02, "neighbours_A": {"Ir": [2.64, 2.66, 2.93, 3.0, 3.02, 3.08, 3.11, 3.22, 3.23, 3.24, 3.34]}, "next_atom_beyond_those_A": 3.76, "Voronoi_volume_A3": 20.6, "from_the_nearest_Ir_site_A": 1.37, "Bader_charge_e": 1.9}, "emptiest_Ir_site_before_it_was_emptied": {"height_A": 1.17, "neighbours_A": {"Ir": [2.41, 2.62, 2.62, 2.62, 2.64, 2.69, 2.69, 2.83, 2.85, 2.85]}, "next_atom_beyond_those_A": 3.68, "Voronoi_volume_A3": 14.9}, "nearest_atom_to_that_site_now_A": 2.28, "Th_to_that_A": 3.32, "host_atoms_well_off_their_sites": 1, "over_the_lowest_form_eV": {"r²SCAN": 4.21}}], "lowest_form_over_the_lowest_state_of_Th_here_eV": {"r²SCAN": 0.0, "PBEsol": 0.0, "RPBE": 0.0}, "main_hops": [{"hop": 1, "between_forms": ["C", "F"], "atoms_that_move_A": [["Ir", 2.56], ["Th", 2.05]], "Th_at_the_top": {"height_A": 0.23, "neighbours_A": {"Ir": [2.85, 2.86, 2.9, 2.92, 2.93, 2.95, 2.97, 3.12, 3.13, 3.15, 3.17, 3.19]}, "next_atom_beyond_those_A": 3.72, "Voronoi_volume_A3": 20.1, "Bader_charge_e": 1.91}, "top_over_its_two_ends_eV": {"r²SCAN": [1.73, 0.88]}, "top_over_the_lowest_form_eV": {"r²SCAN": 4.0}}, {"hop": 2, "between_forms": ["F", "D"], "atoms_that_move_A": [["Ir", 2.21]], "Ir_at_the_top": {"height_A": 1.78, "neighbours_A": {"Ir": [2.51, 2.52, 2.52, 2.62, 2.68, 2.83, 3.02]}, "next_atom_beyond_those_A": 3.26, "Voronoi_volume_A3": 17.6, "Bader_charge_e": -0.02}, "top_over_its_two_ends_eV": {"r²SCAN": [0.93, 1.38]}, "top_over_the_lowest_form_eV": {"r²SCAN": 4.05}}, {"hop": 3, "between_forms": ["G", "E"], "atoms_that_move_A": [["Ir", 2.83], ["Th", 1.41]], "Th_at_the_top": {"height_A": 0.18, "neighbours_A": {"Ir": [2.64, 2.73, 2.88, 2.99, 3.0, 3.04, 3.25, 3.25, 3.28, 3.3]}, "next_atom_beyond_those_A": 3.38, "Voronoi_volume_A3": 21.0, "Bader_charge_e": 1.92}, "top_over_its_two_ends_eV": {"r²SCAN": [0.84, 1.95]}, "top_over_the_lowest_form_eV": {"r²SCAN": 5.05}}, {"hop": 4, "between_forms": ["B", "G"], "atoms_that_move_A": [["Ir", 2.7]], "Ir_at_the_top": {"height_A": 0.5, "neighbours_A": {"Ir": [2.38, 2.38, 2.63, 2.69, 2.75], "Th": [2.66]}, "next_atom_beyond_those_A": 3.38, "Voronoi_volume_A3": 17.9, "Bader_charge_e": -0.22}, "top_over_its_two_ends_eV": {"r²SCAN": [3.17, 1.16]}, "top_over_the_lowest_form_eV": {"r²SCAN": 5.37}}], "lowest_route_along_[001]": {"hops_in_a_repeat": 10, "repeat_A": {"[001]": 3.85, "[1-20]": 0.0}, "highest_hop": 2, "migration_barrier_eV": {"r²SCAN": 4.05, "PBEsol": 4.24, "RPBE": 3.69}}, "lowest_route_along_[1-20]": {"hops_in_a_repeat": 11, "repeat_A": {"[001]": 1.92, "[1-20]": 4.3}, "highest_hop": 4, "migration_barrier_eV": {"r²SCAN": 5.37, "PBEsol": 5.58, "RPBE": 4.91}}}, {"defect": "Th as an interstitial, or on a site beside an interstitial Ir atom", "searched": {"PET-MAD": {"starts": 156, "forms": 103, "paths": 1153}, "r²SCAN": {"forms": 23, "paths": 16, "further_tops_looked_at": 15}}, "forms": [{"form": "A", "Th": {"height_A": 0.03, "neighbours_A": {"Ir": [2.9, 2.9, 2.94, 2.94, 2.94, 2.95, 2.95, 2.95, 2.95, 2.96, 3.02, 3.03]}, "next_atom_beyond_those_A": 3.64, "Voronoi_volume_A3": 18.9, "from_the_nearest_Ir_site_A": 0.02, "Bader_charge_e": 1.88}, "Ir_atom_farthest_off_a_site": {"height_A": 0.03, "neighbours_A": {"Ir": [2.41, 2.41, 2.51, 2.51, 2.52, 2.52, 2.65, 2.7, 2.72]}, "next_atom_beyond_those_A": 3.29, "Voronoi_volume_A3": 13.1, "from_the_nearest_Ir_site_A": 2.1}, "Th_to_that_A": 4.68, "host_atoms_well_off_their_sites": 1, "over_the_lowest_form_eV": {"r²SCAN": 0.0}}, {"form": "B", "Th": {"height_A": 1.16, "neighbours_A": {"Ir": [2.86, 2.86, 2.91, 2.91, 3.02, 3.02, 3.02, 3.03, 3.2, 3.23, 3.3, 3.3, 3.36, 3.53]}, "next_atom_beyond_those_A": 3.67, "Voronoi_volume_A3": 20.0, "from_the_nearest_Ir_site_A": 0.7, "Bader_charge_e": 1.95}, "Ir_atom_farthest_off_a_site": {"height_A": 0.39, "neighbours_A": {"Ir": [2.41, 2.42, 2.55, 2.64, 2.7, 2.81, 2.85, 2.9, 2.97], "Th": [3.03]}, "next_atom_beyond_those_A": 3.46, "Voronoi_volume_A3": 15.4, "from_the_nearest_Ir_site_A": 1.64}, "Th_to_that_A": 3.03, "host_atoms_well_off_their_sites": 2, "over_the_lowest_form_eV": {"r²SCAN": 0.06}}, {"form": "C", "Th": {"height_A": 1.27, "neighbours_A": {"Ir": [2.78, 2.82, 2.83, 2.86, 2.86, 3.01, 3.04, 3.04, 3.17, 3.18, 3.26, 3.31, 3.37, 3.47, 3.49]}, "next_atom_beyond_those_A": 3.83, "Voronoi_volume_A3": 18.9, "from_the_nearest_Ir_site_A": 0.6, "Bader_charge_e": 1.86}, "Ir_atom_farthest_off_a_site": {"height_A": 0.02, "neighbours_A": {"Ir": [2.38, 2.44, 2.48, 2.5, 2.54, 2.58, 2.7, 2.75, 2.8]}, "next_atom_beyond_those_A": 3.21, "Voronoi_volume_A3": 13.4, "from_the_nearest_Ir_site_A": 2.11}, "Th_to_that_A": 4.05, "host_atoms_well_off_their_sites": 1, "over_the_lowest_form_eV": {"r²SCAN": 0.35}}, {"form": "D", "Th": {"height_A": 0.13, "neighbours_A": {"Ir": [2.73, 2.84, 2.85, 2.92, 2.94, 3.16, 3.16, 3.17, 3.18, 3.23, 3.24, 3.41, 3.46]}, "next_atom_beyond_those_A": 3.57, "Voronoi_volume_A3": 20.7, "from_the_nearest_Ir_site_A": 0.49, "Bader_charge_e": 1.92}, "Ir_atom_farthest_off_a_site": {"height_A": 0.14, "neighbours_A": {"Ir": [2.4, 2.45, 2.51, 2.53, 2.55, 2.57, 2.63, 2.77, 3.02]}, "next_atom_beyond_those_A": 3.16, "Voronoi_volume_A3": 13.8, "from_the_nearest_Ir_site_A": 2.07}, "Th_to_that_A": 3.16, "host_atoms_well_off_their_sites": 2, "over_the_lowest_form_eV": {"r²SCAN": 1.78}}, {"form": "E", "Th": {"height_A": 0.24, "neighbours_A": {"Ir": [2.8, 2.9, 2.9, 2.94, 2.94, 3.02, 3.07, 3.07, 3.14, 3.28, 3.29, 3.35, 3.36, 3.52]}, "next_atom_beyond_those_A": 3.73, "Voronoi_volume_A3": 20.7, "from_the_nearest_Ir_site_A": 0.5, "Bader_charge_e": 1.95}, "Ir_atom_farthest_off_a_site": {"height_A": 0.14, "neighbours_A": {"Ir": [2.44, 2.53, 2.54, 2.54, 2.56, 2.57, 2.58, 2.73, 2.91], "Th": [3.02]}, "next_atom_beyond_those_A": 3.37, "Voronoi_volume_A3": 13.8, "from_the_nearest_Ir_site_A": 2.12}, "Th_to_that_A": 3.02, "host_atoms_well_off_their_sites": 3, "over_the_lowest_form_eV": {"r²SCAN": 2.11}}, {"form": "F", "Th": {"height_A": 0.87, "neighbours_A": {"Ir": [2.54, 2.6, 2.67, 2.76, 2.83, 2.94, 2.94, 3.01]}, "next_atom_beyond_those_A": 3.25, "Voronoi_volume_A3": 17.6, "from_the_nearest_Ir_site_A": 0.74, "Bader_charge_e": 1.7}, "Ir_atom_farthest_off_a_site": {"height_A": 0.07, "neighbours_A": {"Ir": [2.39, 2.44, 2.51, 2.59, 2.62, 2.63, 2.78, 2.95, 3.01], "Th": [2.76]}, "next_atom_beyond_those_A": 3.48, "Voronoi_volume_A3": 14.1, "from_the_nearest_Ir_site_A": 2.05}, "Th_to_that_A": 2.76, "host_atoms_well_off_their_sites": 1, "over_the_lowest_form_eV": {"r²SCAN": 2.18}}, {"form": "G", "Th": {"height_A": 1.01, "neighbours_A": {"Ir": [2.74, 2.79, 2.88, 2.96, 2.97, 3.1, 3.25, 3.26, 3.3, 3.31, 3.45]}, "next_atom_beyond_those_A": 3.58, "Voronoi_volume_A3": 21.9, "from_the_nearest_Ir_site_A": 0.89, "Bader_charge_e": 1.96}, "Ir_atom_farthest_off_a_site": {"height_A": 0.02, "neighbours_A": {"Ir": [2.42, 2.45, 2.51, 2.53, 2.53, 2.57, 2.63, 2.66, 2.73]}, "next_atom_beyond_those_A": 3.24, "Voronoi_volume_A3": 13.2, "from_the_nearest_Ir_site_A": 2.14}, "Th_to_that_A": 4.49, "host_atoms_well_off_their_sites": 2, "over_the_lowest_form_eV": {"r²SCAN": 2.25}}, {"form": "H", "Th": {"height_A": 1.16, "neighbours_A": {"Ir": [2.65, 2.74, 2.79, 2.81, 2.82, 2.89, 3.06, 3.1, 3.28, 3.36]}, "next_atom_beyond_those_A": 3.4, "Voronoi_volume_A3": 19.4, "from_the_nearest_Ir_site_A": 1.13, "Bader_charge_e": 1.84}, "Ir_atom_farthest_off_a_site": {"height_A": 0.05, "neighbours_A": {"Ir": [2.39, 2.44, 2.52, 2.57, 2.61, 2.62, 2.77, 2.92], "Th": [2.89]}, "next_atom_beyond_those_A": 3.16, "Voronoi_volume_A3": 14.3, "from_the_nearest_Ir_site_A": 2.07}, "Th_to_that_A": 2.89, "host_atoms_well_off_their_sites": 3, "over_the_lowest_form_eV": {"r²SCAN": 2.74}}], "lowest_form_over_the_lowest_state_of_Th_here_eV": {"r²SCAN": 3.25, "PBEsol": 3.13, "RPBE": 2.83}, "main_hops": [{"hop": 1, "between_forms": ["G", "E"], "atoms_that_move_A": [["Th", 1.56], ["Ir", 0.89]], "Th_at_the_top": {"height_A": 0.65, "neighbours_A": {"Ir": [2.72, 2.74, 2.9, 2.94, 3.02, 3.07, 3.09, 3.17, 3.31, 3.42]}, "next_atom_beyond_those_A": 3.44, "Voronoi_volume_A3": 21.8, "Bader_charge_e": 1.95}, "top_over_its_two_ends_eV": {"r²SCAN": [0.1, 0.25]}, "top_over_the_lowest_form_eV": {"r²SCAN": 2.36}}, {"hop": 2, "between_forms": ["G", "C"], "atoms_that_move_A": [["Ir", 2.61]], "Ir_at_the_top": {"height_A": 0.01, "neighbours_A": {"Ir": [2.38, 2.39, 2.62, 2.62, 2.64, 2.65, 2.78, 2.89, 2.99]}, "next_atom_beyond_those_A": 3.31, "Voronoi_volume_A3": 15.6, "Bader_charge_e": -0.11}, "top_over_its_two_ends_eV": {"r²SCAN": [0.39, 2.3]}, "top_over_the_lowest_form_eV": {"r²SCAN": 2.64}}, {"hop": 3, "between_forms": ["D", "F"], "atoms_that_move_A": [["Ir", 2.4], ["Th", 2.01]], "Th_at_the_top": {"height_A": 0.33, "neighbours_A": {"Ir": [2.56, 2.72, 2.76, 2.84, 2.99, 3.05, 3.27]}, "next_atom_beyond_those_A": 3.33, "Voronoi_volume_A3": 20.6, "Bader_charge_e": 1.87}, "top_over_its_two_ends_eV": {"r²SCAN": [1.05, 0.65]}, "top_over_the_lowest_form_eV": {"r²SCAN": 2.83}}, {"hop": 4, "between_forms": ["F", "H"], "atoms_that_move_A": [["Ir", 1.88], ["Ir", 1.31]], "Ir_at_the_top": {"height_A": 1.0, "neighbours_A": {"Ir": [2.4, 2.47, 2.59, 2.65, 2.74, 2.84], "Th": [2.7]}, "next_atom_beyond_those_A": 3.07, "Voronoi_volume_A3": 16.2, "Bader_charge_e": -0.2}, "top_over_its_two_ends_eV": {"r²SCAN": [1.14, 0.58]}, "top_over_the_lowest_form_eV": {"r²SCAN": 3.32}}], "lowest_route_along_[001]": {"hops_in_a_repeat": 11, "repeat_A": {"[001]": 3.85, "[1-20]": 0.0}, "highest_hop": 2, "migration_barrier_eV": {"r²SCAN": 2.64, "PBEsol": 2.86, "RPBE": 2.43}}, "lowest_route_along_[1-20]": {"hops_in_a_repeat": 10, "repeat_A": {"[001]": 1.92, "[1-20]": 4.3}, "highest_hop": 4, "migration_barrier_eV": {"r²SCAN": 3.32, "PBEsol": 3.41, "RPBE": 3.1}}}], "result": {"in the perfect crystal": {"carried_in_r²SCAN_by": "Th in place of Ir, with one Ir vacancy", "activation_energy_eV": {"r²SCAN": 3.0, "PBEsol": 3.38, "RPBE": 2.86}}, "along [001]": {"carried_in_r²SCAN_by": "Th in place of Ir, with one Ir vacancy", "activation_energy_eV": {"r²SCAN": 4.05, "PBEsol": 4.24, "RPBE": 3.69}}, "along [1-20]": {"carried_in_r²SCAN_by": "Th in place of Ir, with one Ir vacancy", "activation_energy_eV": {"r²SCAN": 5.37, "PBEsol": 5.58, "RPBE": 4.91}}, "segregation_energy_eV_negative_if_bound": {"r²SCAN": -4.72, "PBEsol": -4.52, "RPBE": -4.24}, "easiest_top_over_the_lowest_state_in_the_perfect_crystal_eV": {"r²SCAN": -0.68, "PBEsol": -0.28, "RPBE": -0.55}, "easiest_direction_less_the_perfect_crystal_eV": {"r²SCAN": 1.05, "PBEsol": 0.86, "RPBE": 0.83}, "agreement": "The methods agree on the sign. In r²SCAN, PBEsol and RPBE the activation energy is higher along the boundary. They span 0.22 eV, or 21% of the largest.", "with_the_segregation_energy_counted": {"about": "That difference plus the segregation energy is the change in the activation energy of the flux of Th, while it's dilute and in equilibrium with the perfect crystal. A strongly bound one soon fills its sites, and then gains less.", "easiest_direction_less_the_perfect_crystal_eV": {"r²SCAN": -3.67, "PBEsol": -3.66, "RPBE": -3.41}, "agreement": "The methods agree on the sign. In r²SCAN, PBEsol and RPBE that flux has a lower activation energy along the boundary. They span 0.26 eV, or 7% of the largest."}, "log10_rates": {"about": "The common logarithm of (kT/h) exp(−E/kT), per second, with that activation energy as E. The prefactor is assumed, and entropies and correlation are left out, so it may be off by a few powers of ten.", "at_100_C": {"easiest direction": {"r²SCAN": -41.8, "PBEsol": -44.4, "RPBE": -36.9, "spread": 7.5}, "perfect crystal": {"r²SCAN": -27.6, "PBEsol": -32.8, "RPBE": -25.7, "spread": 7.1}}, "at_400_C": {"easiest direction": {"r²SCAN": -17.2, "PBEsol": -18.6, "RPBE": -14.5, "spread": 4.1}, "perfect crystal": {"r²SCAN": -9.3, "PBEsol": -12.2, "RPBE": -8.3, "spread": 3.9}}}}, "structures": {"of": "Th in place of Ir, with one Ir vacancy, at the boundary, relaxed in r²SCAN", "cell_A": [[9.6125, 4.2988, 0.0], [0.0, 8.5976, 0.0], [0.0, 0.0, 26.6006]], "boundary_at_z_A": 13.3, "symbols": "Ir Ir Ir Ir Ir Ir Ir Ir Ir Ir Ir Ir Ir Ir Ir Ir Ir Ir Ir Ir Ir Ir Ir Ir Ir Ir Ir Ir Ir Ir Ir Ir Ir Ir Ir Ir Ir Ir Ir Ir Ir Ir Ir Ir Ir Ir Ir Ir Ir Ir Ir Ir Ir Ir Ir Ir Ir Ir Ir Ir Ir Ir Ir Ir Ir Ir Ir Ir Ir Ir Ir Ir Ir Ir Ir Ir Ir Ir Ir Ir Ir Ir Ir Ir Ir Ir Ir Ir Ir Ir Ir Ir Ir Ir Ir Ir Ir Ir Ir Ir Ir Ir Ir Ir Ir Ir Ir Ir Ir Ir Ir Ir Ir Ir Ir Ir Ir Ir Ir Ir Ir Ir Ir Ir Ir Ir Ir Ir Ir Ir Ir Ir Ir Ir Ir Ir Ir Ir Ir Ir Ir Ir Ir Ir Ir Ir Ir Ir Th", "lowest_form_A": [[3.84, 0.48, 1.17], [3.84, 3.02, 1.84], [3.84, 3.0, 24.7], [3.84, 0.45, 25.37], [1.92, 2.21, 26.58], [5.77, 4.78, 1.17], [5.77, 7.32, 1.84], [5.77, 7.3, 24.7], [5.77, 4.75, 25.37], [3.84, 6.51, 26.58], [7.69, 9.08, 1.17], [7.69, 11.62, 1.84], [7.69, 11.59, 24.7], [7.69, 9.05, 25.37], [5.77, 10.81, 26.58], [9.61, 4.78, 1.17], [9.61, 7.32, 1.84], [9.61, 7.3, 24.7], [9.61, 4.75, 25.37], [7.69, 6.51, 26.58], [11.54, 9.08, 1.17], [11.54, 11.62, 1.84], [11.54, 11.59, 24.7], [11.54, 9.05, 25.37], [9.61, 10.81, 26.58], [1.92, 1.3, 2.76], [1.92, 3.86, 3.64], [3.84, 2.16, 4.46], [1.92, 0.43, 5.33], [1.92, 3.02, 6.25], [3.84, 1.31, 7.02], [3.84, 3.88, 7.94], [1.92, 2.19, 8.84], [3.84, 0.48, 9.6], [3.8, 3.02, 10.58], [1.92, 1.29, 11.37], [4.06, 1.95, 13.27], [1.92, 1.28, 15.17], [3.8, 3.01, 15.96], [3.84, 0.46, 16.94], [1.92, 2.17, 17.7], [3.84, 3.87, 18.6], [3.84, 1.29, 19.52], [1.92, 3.0, 20.29], [1.92, 0.41, 21.21], [3.84, 2.14, 22.08], [1.92, 3.83, 22.89], [1.92, 1.27, 23.78], [3.84, 5.6, 2.76], [3.84, 8.15, 3.65], [5.77, 6.46, 4.46], [3.85, 4.73, 5.34], [3.84, 7.31, 6.24], [5.78, 5.61, 7.03], [5.77, 8.19, 7.91], [3.84, 6.46, 8.8], [5.75, 4.75, 9.6], [5.78, 7.33, 10.47], [3.88, 5.61, 11.4], [3.89, 8.15, 12.05], [5.78, 6.38, 13.27], [3.89, 8.14, 14.49], [3.88, 5.6, 15.14], [5.78, 7.32, 16.07], [5.75, 4.74, 16.94], [3.84, 6.44, 17.74], [5.77, 8.17, 18.63], [5.78, 5.59, 19.51], [3.85, 7.29, 20.3], [3.85, 4.71, 21.2], [5.77, 6.43, 22.08], [3.84, 8.13, 22.89], [3.84, 5.57, 23.78], [5.77, 9.9, 2.75], [5.77, 12.46, 3.65], [7.69, 10.75, 4.46], [5.76, 9.03, 5.33], [5.76, 11.62, 6.23], [7.68, 9.91, 7.03], [7.69, 12.49, 7.91], [5.76, 10.76, 8.77], [7.7, 9.05, 9.6], [7.67, 11.63, 10.47], [5.8, 9.89, 11.36], [5.76, 12.43, 12.06], [7.68, 10.68, 13.27], [5.76, 12.42, 14.48], [5.8, 9.88, 15.18], [7.68, 11.62, 16.07], [7.71, 9.04, 16.94], [5.77, 10.74, 17.77], [7.69, 12.47, 18.63], [7.68, 9.89, 19.51], [5.76, 11.6, 20.31], [5.76, 9.01, 21.21], [7.69, 10.73, 22.08], [5.77, 12.44, 22.89], [5.77, 9.88, 23.79], [7.69, 5.6, 2.75], [7.69, 8.16, 3.65], [9.61, 6.46, 4.46], [7.69, 4.73, 5.33], [7.7, 7.32, 6.23], [9.62, 5.61, 7.02], [9.62, 8.18, 7.94], [7.69, 6.46, 8.77], [9.62, 4.77, 9.6], [9.66, 7.32, 10.58], [7.66, 5.6, 11.36], [7.7, 8.13, 12.06], [9.4, 6.25, 13.27], [7.7, 8.12, 14.48], [7.66, 5.58, 15.18], [9.66, 7.31, 15.96], [9.62, 4.76, 16.94], [7.69, 6.45, 17.77], [9.62, 8.17, 18.6], [9.62, 5.59, 19.52], [7.7, 7.3, 20.31], [7.69, 4.71, 21.21], [9.61, 6.44, 22.08], [7.69, 8.14, 22.89], [7.69, 5.58, 23.79], [9.61, 9.9, 2.76], [9.61, 12.45, 3.65], [11.54, 10.75, 4.48], [9.61, 9.03, 5.34], [9.61, 11.61, 6.24], [11.54, 9.9, 7.04], [11.54, 12.49, 7.92], [9.62, 10.75, 8.8], [11.54, 9.04, 9.69], [11.54, 11.58, 10.53], [9.58, 9.9, 11.4], [9.57, 12.45, 12.05], [11.54, 11.03, 13.26], [9.57, 12.44, 14.49], [9.58, 9.9, 15.14], [11.54, 11.57, 16.01], [11.54, 9.03, 16.84], [9.62, 10.74, 17.74], [11.54, 12.47, 18.62], [11.54, 9.88, 19.5], [9.61, 11.59, 20.3], [9.61, 9.01, 21.2], [11.54, 10.73, 22.06], [9.61, 12.43, 22.89], [9.61, 9.87, 23.78], [1.92, 3.88, 13.27]], "top_of_the_easiest_route_A": [[3.84, 0.48, 1.17], [3.84, 3.02, 1.84], [3.84, 3.0, 24.7], [3.84, 0.45, 25.37], [1.92, 2.21, 26.58], [5.77, 4.78, 1.17], [5.77, 7.32, 1.84], [5.77, 7.3, 24.7], [5.77, 4.75, 25.37], [3.84, 6.51, 26.58], [7.69, 9.08, 1.17], [7.69, 11.62, 1.84], [7.69, 11.59, 24.7], [7.69, 9.05, 25.37], [5.77, 10.81, 26.58], [9.61, 4.78, 1.17], [9.61, 7.32, 1.84], [9.61, 7.3, 24.7], [9.61, 4.75, 25.37], [7.69, 6.51, 26.58], [11.54, 9.08, 1.17], [11.54, 11.62, 1.84], [11.54, 11.59, 24.7], [11.54, 9.05, 25.37], [9.61, 10.81, 26.58], [1.91, 1.3, 2.74], [1.9, 3.86, 3.63], [3.83, 2.16, 4.44], [1.9, 0.44, 5.32], [1.89, 3.02, 6.2], [3.82, 1.32, 7.0], [3.8, 3.91, 7.87], [1.86, 2.17, 8.75], [3.76, 0.46, 9.58], [3.78, 3.04, 10.41], [1.84, 1.31, 11.34], [1.77, 3.93, 12.03], [1.92, 3.86, 14.5], [1.96, 1.26, 15.2], [3.9, 3.01, 16.09], [3.89, 0.44, 16.93], [1.98, 2.14, 17.78], [3.89, 3.88, 18.68], [3.88, 1.28, 19.54], [1.96, 2.99, 20.33], [1.95, 0.4, 21.22], [3.87, 2.13, 22.1], [1.94, 3.83, 22.9], [1.93, 1.28, 23.8], [3.84, 5.6, 2.75], [3.83, 8.16, 3.64], [5.74, 6.46, 4.46], [3.81, 4.74, 5.33], [3.81, 7.32, 6.22], [5.73, 5.6, 7.03], [5.72, 8.18, 7.91], [3.8, 6.46, 8.78], [5.75, 4.69, 9.66], [5.71, 7.23, 10.51], [3.77, 5.55, 11.36], [3.76, 8.1, 12.04], [5.74, 6.45, 13.22], [3.9, 8.1, 14.48], [3.94, 5.5, 15.09], [5.82, 7.28, 16.05], [5.84, 4.71, 16.86], [3.91, 6.42, 17.75], [5.8, 8.15, 18.64], [5.81, 5.57, 19.51], [3.88, 7.28, 20.31], [3.87, 4.7, 21.22], [5.79, 6.42, 22.08], [3.86, 8.13, 22.9], [3.85, 5.57, 23.79], [5.76, 9.9, 2.74], [5.74, 12.46, 3.63], [7.67, 10.76, 4.45], [5.74, 9.04, 5.32], [5.73, 11.63, 6.21], [7.65, 9.92, 7.0], [7.65, 12.5, 7.92], [5.72, 10.78, 8.74], [7.67, 9.08, 9.55], [5.68, 9.77, 11.17], [7.04, 11.86, 11.52], [7.82, 10.57, 13.55], [6.13, 12.55, 14.12], [5.84, 9.85, 15.26], [7.74, 11.57, 16.05], [7.76, 9.01, 17.0], [5.82, 10.75, 17.78], [7.72, 12.46, 18.64], [7.72, 9.88, 19.55], [5.81, 11.59, 20.33], [5.8, 9.0, 21.22], [7.71, 10.73, 22.1], [5.78, 12.43, 22.91], [5.78, 9.87, 23.8], [7.68, 5.59, 2.76], [7.67, 8.16, 3.64], [9.6, 6.46, 4.45], [7.66, 4.73, 5.32], [7.66, 7.31, 6.22], [9.59, 5.61, 7.0], [9.57, 8.19, 7.89], [7.64, 6.45, 8.77], [9.54, 4.74, 9.56], [9.55, 7.34, 10.46], [7.68, 5.69, 11.35], [7.62, 8.21, 12.06], [9.7, 6.42, 13.31], [7.78, 8.11, 14.49], [7.82, 5.61, 15.19], [9.67, 7.28, 16.09], [9.65, 4.72, 16.98], [7.74, 6.43, 17.77], [9.66, 8.16, 18.65], [9.66, 5.58, 19.53], [7.73, 7.28, 20.32], [7.71, 4.71, 21.23], [9.64, 6.43, 22.09], [7.71, 8.13, 22.9], [7.7, 5.58, 23.79], [9.6, 9.9, 2.74], [9.6, 12.46, 3.63], [11.51, 10.76, 4.44], [9.58, 9.03, 5.32], [9.57, 11.62, 6.2], [11.49, 9.92, 7.0], [11.49, 12.48, 7.89], [9.53, 10.79, 8.76], [11.47, 9.08, 9.56], [11.44, 11.62, 10.48], [9.41, 10.01, 11.34], [9.52, 12.49, 12.06], [11.56, 10.68, 13.31], [9.69, 12.41, 14.48], [9.69, 9.88, 15.24], [11.6, 11.57, 16.06], [11.6, 9.03, 16.98], [9.66, 10.74, 17.8], [11.58, 12.45, 18.64], [11.57, 9.88, 19.54], [9.64, 11.59, 20.33], [9.64, 9.0, 21.23], [11.55, 10.73, 22.1], [9.63, 12.43, 22.9], [9.62, 9.87, 23.8], [4.08, 2.36, 13.19]]}, "notes_on_the_results": {"doubts": ["For Th as an interstitial, or on a site beside an interstitial Ir atom, at the boundary: in this narrow cell it can travel through its periodic image, by a closed row of displaced atoms or by leaving a part of itself behind, which is no lone defect's route. Such forms, and the hops whose proposed paths do so, were set aside. "]}, "run_times": ["search for forms and paths on the learned potential PET-MAD, 25 runs (107 to 151 atoms): 3 to 3,549 s each on 8 vCPUs (AMD EPYC, Intel Xeon).", "search for forms and paths on the learned potential PET-MAD, 3 runs (149 to 151 atoms): 2,271 to 9,759 s each on 16 vCPUs (AMD EPYC, Intel Xeon).", "r²SCAN relaxations of forms, paths and saddles in the DFT code, 74 runs (149 to 151 atoms): 307 to 15,286 s each on 16 vCPUs (AMD EPYC, AMD EPYC 9755, Intel Xeon, Intel Xeon 6975P-C, Intel Xeon Platinum 8488C).", "r²SCAN single point, with a search for lower electronic states, in the DFT code, 6 runs (107 to 150 atoms): 349 to 3,838 s each on 16 vCPUs (AMD EPYC, Intel Xeon, Intel Xeon 6975P-C).", "PBEsol stresses of the perfect crystal, for its lattice, in the DFT code (1 atoms): 5 s on 16 vCPUs (AMD EPYC).", "PBEsol single point, with a search for lower electronic states, in the DFT code, 9 runs (149 to 151 atoms): 26 to 31 s each on one H100.", "RPBE stresses of the perfect crystal, for its lattice, in the DFT code (1 atoms): 5 s on 16 vCPUs (AMD EPYC).", "RPBE single point, with a search for lower electronic states, in the DFT code, 9 runs (149 to 151 atoms): 28 to 38 s each on one H100.", "r²SCAN single point, with a search for lower electronic states, in the DFT code, 23 runs (149 to 151 atoms): 69 to 92 s each on one H100.", "r²SCAN single point, with a search for lower electronic states, in the DFT code, 2 runs (108 to 150 atoms): 49 to 64 s each on one H200.", "PBEsol single point, with a search for lower electronic states, in the DFT code (150 atoms): 23 s on one H200.", "RPBE single point, with a search for lower electronic states, in the DFT code (150 atoms): 28 s on one H200.", "r²SCAN relaxations of forms, paths and saddles in the DFT code, 5 runs (107 to 108 atoms): 714 to 2,849 s each on 8 vCPUs (Intel Xeon).", "PBEsol single point, with a search for lower electronic states, in the DFT code, 4 runs (107 to 108 atoms): 213 to 287 s each on 8 vCPUs (AMD EPYC, AMD EPYC 9755).", "RPBE single point, with a search for lower electronic states, in the DFT code, 4 runs (107 to 108 atoms): 240 to 926 s each on 8 vCPUs (AMD EPYC, AMD EPYC 9755, Intel Xeon)."]}